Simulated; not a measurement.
{"material": "amorphous La₀.₈Al₀.₂O₁.₅ on 4H-SiC", "family": "amorphous insulators on GaN and silicon carbide", "design": {"channel": "4H-SiC", "host": "La", "guest": "Al", "share": 0.2, "nitrogen": 0}, "what": "one cell of amorphous La₀.₈Al₀.₂O₁.₅", "formula": "Al8La32O60", "method": "Quenched from the melt with the learned potential PET-MAD, which also gave the vibrations, and relaxed with its cell in r²SCAN (our DFT code). The gap with vibrations is from one snapshot, so its difference from the gap at rest is noisy. A gap is at Γ. It passes over one filled level for every 20 anions, and up to as many empty ones that are spread over fewer than ten atoms. The optical permittivity is from r²SCAN in VASP.", "check_against_measurements": {"summary": "Barriers for holes were compared with 18 photoemission values from three groups, mostly of simple oxides on GaN. A change of insulator within one group's values was 0.63 eV off, against 1.03 eV for predicting no change, but among the metal oxides alone it was hardly better than predicting no change. Barriers for electrons failed the same check (1.6 eV off, no better than no change), and oxynitrides, the interface's own dipole and the other properties are unchecked.", "properties": {"barrier for holes": {"bar": "missed, with an error in a change of 0.63 eV, where 0.5 was allowed and predicting no change gives 1.03", "least_change_taken_as_resolved": "0.65 eV"}}, "failed": {"barrier for electrons": "an error in a change of 1.63 eV, against a bar of 0.50 and 1.60 for predicting no change"}}, "known_limit": "Against 12 measured cases on GaN and SiC, ten of this method's conduction edges were within about 0.8 eV, as often high as low. MgO's was about 3 eV too low, and that of an oxide of Al and Ti 1.5 eV too high. So a change in the barrier for electrons between insulators was no better than predicting none.", "caveats": ["By our own rule, a cell is partly crystallised if its cations' strongest Bragg peak is over half a perfect crystal's. Glassy ones have 0.15 to 0.4 of it, and some lie between.", "The hybrid's gaps of these glasses can miss those of real films by about 2 eV either way. Silica's is 9.9 eV against a measured 8.9 (Afanas'ev and Stesmans, 2000), and MgO's barriers on GaN are 2.3 eV for holes and 0.1 for electrons, against a measured 1.2 and 2.8 (Supardan and colleagues, 2019)."], "quench_ps": 13.8, "partly_crystallised": false, "density_g_cm3": 5.58, "optical_permittivity_zz": 3.828, "gap_ev": {"r2scan": 3.875, "hse06": 4.899, "dielectric_dependent_pbe0": 5.735, "dielectric_dependent_pbe0_with_vibrations": 5.518}, "cations": {"Al": {"anions_around": 4.0, "median_bond_angstrom": 1.761}, "La": {"anions_around": 6.531, "median_bond_angstrom": 2.48}}, "largest_force_left_ev_angstrom": 0.15, "structure_from_learned_potential": {"lattice_angstrom": [[11.975, 0.0, 0.0], [0.0, 11.975, 0.0], [0.0, 0.0, 11.975]], "sites_fractional": [["O", 0.1759, 0.8806, 0.2521], ["La", 0.1285, 0.7712, 0.4145], ["La", 0.5592, 0.9958, 0.4516], ["La", 0.0206, 0.2347, 0.1931], ["O", 0.433, 0.3953, 0.9929], ["O", 0.2413, 0.1009, 0.6364], ["O", 0.433, 0.1264, 0.3745], ["La", 0.6042, 0.1145, 0.7477], ["Al", 0.8725, 0.2271, 0.6964], ["La", 0.0412, 0.5355, 0.1674], ["O", 0.9034, 0.3802, 0.1318], ["O", 0.1982, 0.1191, 0.1173], ["La", 0.1486, 0.3681, 0.7367], ["La", 0.2638, 0.2974, 0.0548], ["O", 0.6046, 0.2714, 0.8742], ["O", 0.4797, 0.3708, 0.3804], ["O", 0.0379, 0.2937, 0.3886], ["O", 0.9387, 0.0779, 0.0283], ["La", 0.7996, 0.6722, 0.9459], ["O", 0.2358, 0.5566, 0.8047], ["La", 0.7304, 0.7646, 0.6195], ["Al", 0.0138, 0.8332, 0.915], ["O", 0.7155, 0.3839, 0.3376], ["O", 0.1657, 0.6487, 0.2714], ["O", 0.971, 0.0735, 0.2879], ["La", 0.5829, 0.2362, 0.279], ["O", 0.3802, 0.7662, 0.7075], ["La", 0.1606, 0.4643, 0.4226], ["O", 0.165, 0.3797, 0.203], ["La", 0.8892, 0.3403, 0.9319], ["O", 0.9379, 0.7649, 0.6152], ["O", 0.4213, 0.6503, 0.1452], ["La", 0.7308, 0.4728, 0.1557], ["O", 0.8983, 0.8413, 0.0018], ["O", 0.0318, 0.4334, 0.5863], ["O", 0.8246, 0.3649, 0.7293], ["O", 0.7811, 0.5757, 0.5154], ["La", 0.3673, 0.5678, 0.6429], ["O", 0.369, 0.9067, 0.5129], ["O", 0.7603, 0.6133, 0.7558], ["O", 0.0424, 0.7047, 0.8516], ["La", 0.8349, 0.6825, 0.3474], ["La", 0.3918, 0.5741, 0.9654], ["O", 0.0169, 0.2173, 0.7389], ["La", 0.6418, 0.4479, 0.7768], ["O", 0.9503, 0.8357, 0.3291], ["Al", 0.4505, 0.8099, 0.5883], ["O", 0.2897, 0.0124, 0.8474], ["O", 0.0102, 0.9262, 0.8006], ["Al", 0.0086, 0.8891, 0.6542], ["O", 0.5025, 0.5916, 0.8123], ["O", 0.1293, 0.8737, 0.9957], ["La", 0.2369, 0.8265, 0.8113], ["O", 0.446, 0.1853, 0.0694], ["O", 0.6268, 0.7252, 0.0115], ["O", 0.5656, 0.8884, 0.6417], ["O", 0.726, 0.8456, 0.4414], ["O", 0.8657, 0.6276, 0.1453], ["O", 0.434, 0.184, 0.7244], ["La", 0.8725, 0.3851, 0.4538], ["O", 0.2698, 0.3856, 0.5823], ["O", 0.9767, 0.5388, 0.3624], ["O", 0.9628, 0.9963, 0.5689], ["O", 0.1768, 0.5966, 0.0216], ["O", 0.8039, 0.1351, 0.7908], ["La", 0.9303, 0.5704, 0.6765], ["La", 0.5474, 0.7938, 0.8396], ["La", 0.4112, 0.0066, 0.0087], ["La", 0.4288, 0.2679, 0.5377], ["O", 0.6549, 0.6251, 0.2792], ["Al", 0.2463, 0.9752, 0.5584], ["La", 0.0639, 0.1593, 0.5271], ["O", 0.8723, 0.2099, 0.5503], ["Al", 0.117, 0.5832, 0.8894], ["O", 0.2409, 0.2318, 0.8495], ["La", 0.0894, 0.1041, 0.9088], ["O", 0.0158, 0.4829, 0.8526], ["O", 0.5226, 0.4361, 0.612], ["Al", 0.3076, 0.1329, 0.7642], ["La", 0.0056, 0.9313, 0.1641], ["O", 0.1572, 0.8749, 0.6237], ["La", 0.8454, 0.0019, 0.4118], ["O", 0.635, 0.311, 0.1078], ["O", 0.7437, 0.8382, 0.8139], ["O", 0.1799, 0.021, 0.438], ["O", 0.7562, 0.4796, 0.9552], ["O", 0.0691, 0.2813, 0.9905], ["O", 0.5031, 0.6859, 0.5301], ["La", 0.2868, 0.0397, 0.279], ["O", 0.3765, 0.8005, 0.9476], ["O", 0.5926, 0.1445, 0.5581], ["O", 0.6815, 0.0734, 0.3255], ["La", 0.5592, 0.7609, 0.1835], ["La", 0.5883, 0.5183, 0.4372], ["Al", 0.5358, 0.2875, 0.0029], ["O", 0.4111, 0.9084, 0.1795], ["La", 0.789, 0.9908, 0.9232], ["O", 0.5773, 0.9858, 0.9133], ["O", 0.2191, 0.624, 0.5141], ["La", 0.2573, 0.7578, 0.1315]]}, "structure_after_r2scan": {"lattice_angstrom": [[12.485, 0.154, -0.767], [0.154, 12.415, -0.214], [-0.767, -0.214, 10.844]], "sites_fractional": [["O", 0.1885, 0.8663, 0.2783], ["La", 0.1206, 0.7595, 0.4391], ["La", 0.5552, 0.9549, 0.4401], ["La", 0.0135, 0.2318, 0.1952], ["O", 0.3773, 0.3735, 0.974], ["O", 0.2204, 0.0352, 0.7443], ["O", 0.4102, 0.1162, 0.2294], ["La", 0.5611, 0.1277, 0.7558], ["Al", 0.8137, 0.1902, 0.6557], ["La", 0.0678, 0.5102, 0.1274], ["O", 0.9239, 0.3714, 0.0903], ["O", 0.1692, 0.1221, 0.1703], ["La", 0.2208, 0.3569, 0.8], ["La", 0.3022, 0.2656, 0.138], ["O", 0.5668, 0.2997, 0.8365], ["O", 0.4429, 0.3374, 0.3221], ["O", 0.9897, 0.3093, 0.403], ["O", 0.9477, 0.0772, 0.0182], ["La", 0.8348, 0.6715, 0.9384], ["O", 0.2598, 0.546, 0.8284], ["La", 0.7376, 0.7213, 0.5951], ["Al", 0.0516, 0.8464, 0.8941], ["O", 0.6887, 0.3738, 0.3241], ["O", 0.1381, 0.6136, 0.3006], ["O", 0.9666, 0.0779, 0.3079], ["La", 0.5866, 0.2164, 0.3147], ["O", 0.3701, 0.7797, 0.7242], ["La", 0.1135, 0.4525, 0.4411], ["O", 0.16, 0.3647, 0.2406], ["La", 0.93, 0.378, 0.8488], ["O", 0.9481, 0.7692, 0.5606], ["O", 0.4663, 0.6241, 0.2098], ["La", 0.7568, 0.4584, 0.124], ["O", 0.9501, 0.8264, 0.9851], ["O", 0.0344, 0.4141, 0.6833], ["O", 0.7776, 0.3299, 0.6887], ["O", 0.6796, 0.5443, 0.5421], ["La", 0.3489, 0.5782, 0.6428], ["O", 0.3378, 0.938, 0.5355], ["O", 0.843, 0.6093, 0.7289], ["O", 0.1323, 0.7423, 0.8386], ["La", 0.8633, 0.6786, 0.3287], ["La", 0.4306, 0.5601, 0.9907], ["O", 0.951, 0.1852, 0.7321], ["La", 0.6351, 0.4603, 0.7439], ["O", 0.9401, 0.8412, 0.2919], ["Al", 0.4011, 0.8138, 0.5776], ["O", 0.4275, 0.0196, 0.8566], ["O", 0.9906, 0.9259, 0.7751], ["Al", 0.9828, 0.9015, 0.615], ["O", 0.5085, 0.5986, 0.8085], ["O", 0.1474, 0.9292, 0.9817], ["La", 0.2977, 0.8713, 0.8805], ["O", 0.5403, 0.2146, 0.0776], ["O", 0.6732, 0.7281, 0.019], ["O", 0.5441, 0.8262, 0.5982], ["O", 0.7078, 0.8243, 0.3933], ["O", 0.8976, 0.5965, 0.1443], ["O", 0.3644, 0.2117, 0.7205], ["La", 0.8282, 0.3953, 0.4925], ["O", 0.2554, 0.4023, 0.5914], ["O", 0.9396, 0.5432, 0.4578], ["O", 0.8948, 0.9991, 0.5501], ["O", 0.2456, 0.6346, 0.0595], ["O", 0.736, 0.099, 0.7213], ["La", 0.0146, 0.6041, 0.6784], ["La", 0.5674, 0.8021, 0.8452], ["La", 0.5181, 0.0267, 0.074], ["La", 0.3842, 0.2859, 0.5228], ["O", 0.697, 0.6029, 0.2678], ["Al", 0.2245, 0.0061, 0.5854], ["La", 0.0121, 0.1527, 0.5138], ["O", 0.8108, 0.1977, 0.4927], ["Al", 0.1719, 0.6213, 0.9146], ["O", 0.2732, 0.17, 0.9419], ["La", 0.0854, 0.1131, 0.9013], ["O", 0.046, 0.5595, 0.914], ["O", 0.4778, 0.4447, 0.572], ["Al", 0.3265, 0.1156, 0.8157], ["La", 0.0323, 0.9423, 0.1611], ["O", 0.1069, 0.9282, 0.5582], ["La", 0.8205, 0.98, 0.3536], ["O", 0.5754, 0.4449, 0.0412], ["O", 0.7435, 0.8075, 0.7887], ["O", 0.2071, 0.1177, 0.489], ["O", 0.7736, 0.4864, 0.9149], ["O", 0.1, 0.3083, 0.9424], ["O", 0.3502, 0.708, 0.4752], ["La", 0.2861, 0.0248, 0.3143], ["O", 0.4539, 0.8288, 0.0122], ["O", 0.5254, 0.1395, 0.5133], ["O", 0.6387, 0.0293, 0.2661], ["La", 0.5948, 0.7555, 0.1965], ["La", 0.5535, 0.5012, 0.3709], ["Al", 0.5161, 0.3242, 0.9801], ["O", 0.4422, 0.8736, 0.2911], ["La", 0.8161, 0.9793, 0.8708], ["O", 0.6423, 0.9911, 0.9227], ["O", 0.1611, 0.6189, 0.5664], ["La", 0.3117, 0.7195, 0.2508]]}, "run_times": ["r²SCAN and HSE06 on the channel's crystal in our DFT code (8 atoms): 8 s on 16 vCPUs (Intel Xeon).", "melt, quench and vibrations of the glass with PET-MAD, 6 runs (100 atoms): 1,351 to 2,062 s each on 4 vCPUs (AMD EPYC).", "r²SCAN relaxation of the glass in our DFT code, 6 runs (100 atoms): 191 to 629 s each on 16 vCPUs (AMD EPYC, Intel Xeon).", "levels of the glass in our DFT code, once with HSE06 and twice with dielectric-dependent PBE0, 6 runs (100 atoms): 270 to 634 s each on 16 vCPUs (AMD EPYC, Intel Xeon).", "melt and quench of the insulator on the channel with PET-MAD, 10 runs (270 atoms): 834 to 1,866 s each on 16 vCPUs (AMD EPYC, Intel Xeon).", "r²SCAN relaxation of the stack in our DFT code, 10 runs (366 atoms): 255 to 472 s each on 16 vCPUs (AMD EPYC, Intel Xeon)."]}